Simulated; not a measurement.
{"formula": "La2Al2Sn", "space_group": "Cmcm", "property": "plasma frequency and Fermi velocity", "method": {"name": "r²SCAN", "program": "The DFT code and BoltzTraP2 26.3.1", "known_error": "In our tests on 28 metals, its plasma frequencies missed the measured ones by 13% in the median and were mostly too high, most of all in the magnets Fe and FeSn, at 1.7 and 2.6 times the measured."}, "notes": ["BoltzTraP2 interpolated the bands from 1296 irreducible k-points. The sums over the Fermi surface are at 300 K, without spin–orbit coupling. The plasma frequency is Drude's, unscreened. All electrons are taken to have one mean free path λ, which isn't calculated. Correlations that make electrons heavier are left out.", "These are the figures of the magnetic order that is given, and can change much with that order.", "The remaining notes are on the crystal's structure and ground state.", "r²SCAN can give a metal moments that are too large, or that the real one lacks, and can choose the wrong order."], "caution": "The crystal's structure or ground state is in some doubt; see the notes after the results.", "structure": {"cell": {"a": 4.445, "b": 27.648, "c": 4.58}, "sites": [["La", "4c", 0, 0.07, 0.25], ["La", "4c", 0, 0.7037, 0.25], ["Al", "4c", 0, 0.3859, 0.25], ["Al", "4c", 0, 0.4778, 0.25], ["Sn", "4c", 0, 0.8283, 0.25]], "relaxed_in": "r²SCAN", "starting_structure": "a calculated one, made by putting other elements into a structure from the Materials Project or the Crystallography Open Database and relaxing it with the learned potential PET-OMat"}, "values": {"plasma_frequency_eV": 2.3, "rms_fermi_velocity_1e5_m_per_s": 3.75, "resistivity_times_mean_free_path_1e-16_ohm_m2": 36.3, "lowest_plasma_frequency_eV": 0.76, "highest_plasma_frequency_eV": 2.99, "resistivity_times_mean_free_path_along_best_axis_1e-16_ohm_m2": 21.3, "resistivity_times_mean_free_path_along_worst_axis_1e-16_ohm_m2": 279}, "ground_state": {"method": "r²SCAN", "program": "dft", "energy_above_hull_meV_per_atom": 3, "magnetic_order": "antiferromagnetic", "kind_of_order_is_decided_in_this_method": false}, "notes_on_the_results": {"notes": ["The plasma frequency is 2.99 eV along a, 2.52 along c and 0.76 along b, with a root mean square of 2.30. On their own k-mesh, these sums have 0.40 states per eV and atom at the Fermi level.", "The resistivity times λ is 21.3 × 10⁻¹⁶ Ω m² along a, 31.0 along c and 279 along b, with a harmonic mean of 36.3.", "The remaining notes are on the crystal's structure and ground state.", "The magnetic order is undecided, since the lowest states are too close to rank with confidence."]}, "run_times": {"this_property": ["r²SCAN single point with band energies, 10 runs (20 atoms, 216 k-points, spin-polarised): from 63 s (bands at 41 k-points) to 4.5 min (bands at 320 k-points) on 16 vCPUs (AMD EPYC), summing to 33 min.", "BoltzTraP2, band interpolation and Boltzmann transport, 5 runs (20 atoms, 22 bands): from 2 s (41 irreducible k-points) to 16 s (1,296 irreducible k-points) on 4 vCPUs (AMD EPYC), summing to 28 s.", "Together these used 8.8 vCPU-hours."]}}